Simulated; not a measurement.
{"formula": "RbCdHfF7", "space_group": "Cmcm", "property": "electric field gradients and quadrupole couplings", "method": {"name": "r²SCAN", "program": "dft", "known_error": "In our tests on 74 crystals, 83 quadrupole couplings of various elements lay typically 10% from the measured ones, and within 25% four times in five, though small ones can be far off."}, "notes": ["The gradients are for atoms at rest. Vzz is the tensor's principal value of largest size. A coupling is the size of eQVzz/h, for the isotope's tabulated quadrupole moment Q (Stone, IAEA, INDC(NDS)-0833, 2021). A site's number counts its element's sites in the structure's order.", "Spin–orbit coupling is left out, which can move the gradients at and beside Hf. In our tests it moved some heavy elements' by next to nothing, and Bi's in Bi₂Se₃ by over half.", "The remaining notes are on the crystal's structure and ground state.", "The gap of a halide in r²SCAN is typically 25 to 35% too narrow, by our tests."], "caution": "Some of these results are doubtful; see the notes after them.", "structure": {"cell": {"a": 6.805, "b": 11.065, "c": 8.504}, "sites": [["Rb", "4a", 0, 0, 0], ["Cd", "4c", 0, 0.3084, 0.25], ["Hf", "4c", 0, 0.694, 0.25], ["F", "4c", 0, 0.5106, 0.25], ["F", "8f", 0, 0.2954, 0.5142], ["F", "8g", 0.1768, 0.8492, 0.25], ["F", "8g", 0.2058, 0.142, 0.25]], "relaxed_in": "r²SCAN", "starting_structure": "a calculated one from the Materials Project"}, "values": {"sites": {"Rb": {"Vzz_1e21_V_per_m2": -4.33, "asymmetry": 0.61, "Vzz_axis": "at 38° to its shortest bond (to F)", "isotope": "87Rb", "quadrupole_coupling_size_MHz": 14.0, "highest_NQR_line_MHz": 7.42}, "Cd": {"Vzz_1e21_V_per_m2": -4.55, "asymmetry": 0.98}, "Hf": {"Vzz_1e21_V_per_m2": -4.62, "asymmetry": 0.83, "isotope": "177Hf", "quadrupole_coupling_size_MHz": 376, "highest_NQR_line_MHz": 74.7}, "F1": {"Vzz_1e21_V_per_m2": 8.82, "asymmetry": 0.71}, "F2": {"Vzz_1e21_V_per_m2": 6.46, "asymmetry": 0.07}, "F3": {"Vzz_1e21_V_per_m2": 5.06, "asymmetry": 0.13}, "F4": {"Vzz_1e21_V_per_m2": 4.86, "asymmetry": 0.32}}}, "ground_state": {"method": "r²SCAN", "program": "dft", "energy_above_hull_meV_per_atom": 0, "magnetic_order": "none"}, "notes_on_the_results": {"notes": ["Where the asymmetry is near 1, Vzz's sign and axis say little."]}, "run_times": {"this_property": ["r²SCAN single point with electric field gradients (20 atoms, 144 k-points): 27 s on 4 vCPUs (Intel Xeon)."]}}